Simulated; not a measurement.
{"material": "amorphous Ta₀.₉Y₀.₁O₂.₄ on GaN", "family": "amorphous insulators on GaN and silicon carbide", "design": {"channel": "GaN", "host": "Ta", "guest": "Y", "share": 0.1, "nitrogen": 0}, "what": "one periodic stack of amorphous Ta₀.₉Y₀.₁O₂.₄ and GaN(0001), with two interfaces", "formula": "Ga120Ta27Y3H18N120O81", "method": "Quenched from the melt with the learned potential PET-MAD, and partly relaxed in r²SCAN with the channel's inner planes held. The barriers use this stack's line-up, HSE06 edges for the channel, and dielectric-dependent PBE0 edges for the vibrating glass. The channel is two mirrored halves, whose backs are capped with hydrogen and face each other across a gap.", "check_against_measurements": {"summary": "Barriers for holes were compared with 18 photoemission values from three groups, mostly of simple oxides on GaN. A change of insulator within one group's values was 0.63 eV off, against 1.03 eV for predicting no change, but among the metal oxides alone it was hardly better than predicting no change. Barriers for electrons failed the same check (1.6 eV off, no better than no change), and oxynitrides, the interface's own dipole and the other properties are unchecked.", "properties": {"barrier for holes": {"bar": "missed, with an error in a change of 0.63 eV, where 0.5 was allowed and predicting no change gives 1.03", "least_change_taken_as_resolved": "0.65 eV"}}, "failed": {"barrier for electrons": "an error in a change of 1.63 eV, against a bar of 0.50 and 1.60 for predicting no change"}}, "known_limit": "Against 12 measured cases on GaN and SiC, ten of this method's conduction edges were within about 0.8 eV, as often high as low. MgO's was about 3 eV too low, and that of an oxide of Al and Ti 1.5 eV too high. So a change in the barrier for electrons between insulators was no better than predicting none.", "caveats": ["By our own rule, a cell is partly crystallised if its cations' strongest Bragg peak is over half a perfect crystal's. Glassy ones have 0.15 to 0.4 of it, and some lie between.", "The hybrid's gaps of these glasses can miss those of real films by about 2 eV either way. Silica's is 9.9 eV against a measured 8.9 (Afanas'ev and Stesmans, 2000), and MgO's barriers on GaN are 2.3 eV for holes and 0.1 for electrons, against a measured 1.2 and 2.8 (Supardan and colleagues, 2019)."], "against_photoemission": "This very pair wasn't compared. In the check's Ta₂O₅ on GaN, the insulator's conduction edge over the channel's valence edge is 0.78 eV above one group's measured value, and the barrier for holes is 0.44 eV above one group's measured value. This design may miss by another amount.", "quench_ps": 13.8, "partly_crystallised": false, "strongest_bragg_peak_of_the_cations": 0.387, "barriers_ev": {"electrons": 1.06, "holes": 1.355}, "r2scan_gap_at_one_k_point_ev": 2.376, "largest_force_left_ev_angstrom": 0.115, "structure_from_learned_potential": {"lattice_angstrom": [[9.567, 5.524, 0.0], [-9.567, 5.524, 0.0], [0.0, 0.0, 46.353]], "sites_fractional": [["Ga", 0.0017, 0.4987, 0.6058], ["Ga", 0.1674, 0.8314, 0.6056], ["Ga", 0.0021, 0.9973, 0.6062], ["Ga", 0.1653, 0.3339, 0.6052], ["Ga", 0.3306, 0.6652, 0.6057], ["Ga", 0.3324, 0.1677, 0.6054], ["Ga", 0.4952, 0.4958, 0.6053], ["Ga", 0.6676, 0.8306, 0.6034], ["Ga", 0.4988, 0.9985, 0.6038], ["Ga", 0.6674, 0.3337, 0.6064], ["Ga", 0.834, 0.6665, 0.6039], ["Ga", 0.8315, 0.1643, 0.6045], ["N", 0.1656, 0.6642, 0.5912], ["N", 0.3348, 0.0021, 0.5914], ["N", 0.1643, 0.1663, 0.5917], ["N", 0.3323, 0.5002, 0.5912], ["N", 0.499, 0.8297, 0.5915], ["N", 0.5007, 0.332, 0.5916], ["N", 0.6632, 0.6624, 0.5913], ["N", 0.8351, 0.9988, 0.5915], ["N", 0.6661, 0.1668, 0.5914], ["N", 0.8355, 0.4999, 0.5919], ["N", 0.0005, 0.8319, 0.5909], ["N", 0.9974, 0.3302, 0.5914], ["Ga", 0.1664, 0.6663, 0.5494], ["Ga", 0.3333, 0.0005, 0.5494], ["Ga", 0.1662, 0.1666, 0.5496], ["Ga", 0.3333, 0.5003, 0.5494], ["Ga", 0.4993, 0.8322, 0.5492], ["Ga", 0.5002, 0.3329, 0.5496], ["Ga", 0.6659, 0.6655, 0.5491], ["Ga", 0.8345, 0.0003, 0.5493], ["Ga", 0.6667, 0.1672, 0.5493], ["Ga", 0.8339, 0.4997, 0.5496], ["Ga", 0.0004, 0.8334, 0.5493], ["Ga", 0.0, 0.3332, 0.5494], ["N", 0.0, 0.5, 0.5355], ["N", 0.1667, 0.8333, 0.5355], ["N", 0.0, 0.0, 0.5355], ["N", 0.1667, 0.3333, 0.5355], ["N", 0.3333, 0.6667, 0.5355], ["N", 0.3333, 0.1667, 0.5355], ["N", 0.5, 0.5, 0.5355], ["N", 0.6667, 0.8333, 0.5355], ["N", 0.5, 0.0, 0.5355], ["N", 0.6667, 0.3333, 0.5355], ["N", 0.8333, 0.6667, 0.5355], ["N", 0.8333, 0.1667, 0.5355], ["Ga", 0.0, 0.5, 0.4932], ["Ga", 0.1667, 0.8333, 0.4932], ["Ga", 0.0, 0.0, 0.4932], ["Ga", 0.1667, 0.3333, 0.4932], ["Ga", 0.3333, 0.6667, 0.4932], ["Ga", 0.3333, 0.1667, 0.4932], ["Ga", 0.5, 0.5, 0.4932], ["Ga", 0.6667, 0.8333, 0.4932], ["Ga", 0.5, 0.0, 0.4932], ["Ga", 0.6667, 0.3333, 0.4932], ["Ga", 0.8333, 0.6667, 0.4932], ["Ga", 0.8333, 0.1667, 0.4932], ["N", 0.1667, 0.6667, 0.4794], ["N", 0.3333, 1.0, 0.4794], ["N", 0.1667, 0.1667, 0.4794], ["N", 0.3333, 0.5, 0.4794], ["N", 0.5, 0.8333, 0.4794], ["N", 0.5, 0.3333, 0.4794], ["N", 0.6667, 0.6667, 0.4794], ["N", 0.8333, 1.0, 0.4794], ["N", 0.6667, 0.1667, 0.4794], ["N", 0.8333, 0.5, 0.4794], ["N", 0.0, 0.8333, 0.4794], ["N", 1.0, 0.3333, 0.4794], ["Ga", 0.1667, 0.6667, 0.4372], ["Ga", 0.3333, 1.0, 0.4372], ["Ga", 0.1667, 0.1667, 0.4372], ["Ga", 0.3333, 0.5, 0.4372], ["Ga", 0.5, 0.8333, 0.4372], ["Ga", 0.5, 0.3333, 0.4372], ["Ga", 0.6667, 0.6667, 0.4372], ["Ga", 0.8333, 1.0, 0.4372], ["Ga", 0.6667, 0.1667, 0.4372], ["Ga", 0.8333, 0.5, 0.4372], ["Ga", 0.0, 0.8333, 0.4372], ["Ga", 1.0, 0.3333, 0.4372], ["N", 0.0, 0.5, 0.4234], ["N", 0.1667, 0.8333, 0.4234], ["N", 0.0, 0.0, 0.4234], ["N", 0.1667, 0.3333, 0.4234], ["N", 0.3333, 0.6667, 0.4234], ["N", 0.3333, 0.1667, 0.4234], ["N", 0.5, 0.5, 0.4234], ["N", 0.6667, 0.8333, 0.4234], ["N", 0.5, 0.0, 0.4234], ["N", 0.6667, 0.3333, 0.4234], ["N", 0.8333, 0.6667, 0.4234], ["N", 0.8333, 0.1667, 0.4234], ["Ga", 0.0, 0.5, 0.3812], ["Ga", 0.1667, 0.8333, 0.3812], ["Ga", 0.0, 0.0, 0.3812], ["Ga", 0.1667, 0.3333, 0.3812], ["Ga", 0.3333, 0.6667, 0.3812], ["Ga", 0.3333, 0.1667, 0.3812], ["Ga", 0.5, 0.5, 0.3812], ["Ga", 0.6667, 0.8333, 0.3812], ["Ga", 0.5, 0.0, 0.3812], ["Ga", 0.6667, 0.3333, 0.3812], ["Ga", 0.8333, 0.6667, 0.3812], ["Ga", 0.8333, 0.1667, 0.3812], ["N", 0.1667, 0.6667, 0.3674], ["N", 0.3333, 1.0, 0.3674], ["N", 0.1667, 0.1667, 0.3674], ["N", 0.3333, 0.5, 0.3674], ["N", 0.5, 0.8333, 0.3674], ["N", 0.5, 0.3333, 0.3674], ["N", 0.6667, 0.6667, 0.3674], ["N", 0.8333, 1.0, 0.3674], ["N", 0.6667, 0.1667, 0.3674], ["N", 0.8333, 0.5, 0.3674], ["N", 0.0, 0.8333, 0.3674], ["N", 1.0, 0.3333, 0.3674], ["H", 0.3333, 1.0, 0.3454], ["H", 0.1667, 0.1667, 0.3454], ["H", 0.3333, 0.5, 0.3454], ["H", 0.5, 0.8333, 0.3454], ["H", 0.6667, 0.6667, 0.3454], ["H", 0.6667, 0.1667, 0.3454], ["H", 0.8333, 0.5, 0.3454], ["H", 0.0, 0.8333, 0.3454], ["H", 1.0, 0.3333, 0.3454], ["Ga", 0.003, 0.5005, 0.0006], ["Ga", 0.1628, 0.831, 0.0019], ["Ga", 0.9962, 0.9986, 0.9974], ["Ga", 0.149, 0.3214, 0.9994], ["Ga", 0.3304, 0.6629, 0.9995], ["Ga", 0.331, 0.1642, 0.0009], ["Ga", 0.4965, 0.4968, 0.9976], ["Ga", 0.6639, 0.8311, 0.999], ["Ga", 0.4931, 0.9942, 0.0013], ["Ga", 0.6799, 0.3217, 0.9988], ["Ga", 0.8294, 0.6623, 0.9993], ["Ga", 0.8269, 0.1727, 0.0017], ["N", 0.1678, 0.6663, 0.0145], ["N", 0.3285, 0.9983, 0.0149], ["N", 0.1614, 0.1616, 0.0134], ["N", 0.3247, 0.4904, 0.0118], ["N", 0.498, 0.8282, 0.0138], ["N", 0.5076, 0.3329, 0.0105], ["N", 0.6627, 0.663, 0.0131], ["N", 0.8301, 0.0019, 0.0118], ["N", 0.6542, 0.1542, 0.0169], ["N", 0.8329, 0.4985, 0.0127], ["N", 0.9942, 0.8308, 0.0132], ["N", 0.995, 0.3335, 0.0165], ["Ga", 0.1671, 0.6663, 0.0562], ["Ga", 0.3332, 0.0001, 0.0565], ["Ga", 0.1653, 0.1657, 0.0555], ["Ga", 0.3318, 0.4984, 0.0549], ["Ga", 0.5001, 0.8328, 0.0558], ["Ga", 0.5021, 0.334, 0.0546], ["Ga", 0.666, 0.6661, 0.0554], ["Ga", 0.8331, 0.0004, 0.055], ["Ga", 0.6652, 0.1654, 0.0574], ["Ga", 0.8334, 0.4998, 0.0555], ["Ga", 0.9991, 0.8334, 0.0555], ["Ga", 0.9999, 0.3337, 0.057], ["N", 0.0, 0.5, 0.0698], ["N", 0.1667, 0.8333, 0.0698], ["N", 0.0, 0.0, 0.0698], ["N", 0.1667, 0.3333, 0.0698], ["N", 0.3333, 0.6667, 0.0698], ["N", 0.3333, 0.1667, 0.0698], ["N", 0.5, 0.5, 0.0698], ["N", 0.6667, 0.8333, 0.0698], ["N", 0.5, 0.0, 0.0698], ["N", 0.6667, 0.3333, 0.0698], ["N", 0.8333, 0.6667, 0.0698], ["N", 0.8333, 0.1667, 0.0698], ["Ga", 0.0, 0.5, 0.1121], ["Ga", 0.1667, 0.8333, 0.1121], ["Ga", 0.0, 0.0, 0.1121], ["Ga", 0.1667, 0.3333, 0.1121], ["Ga", 0.3333, 0.6667, 0.1121], ["Ga", 0.3333, 0.1667, 0.1121], ["Ga", 0.5, 0.5, 0.1121], ["Ga", 0.6667, 0.8333, 0.1121], ["Ga", 0.5, 0.0, 0.1121], ["Ga", 0.6667, 0.3333, 0.1121], ["Ga", 0.8333, 0.6667, 0.1121], ["Ga", 0.8333, 0.1667, 0.1121], ["N", 0.1667, 0.6667, 0.1259], ["N", 0.3333, 1.0, 0.1259], ["N", 0.1667, 0.1667, 0.1259], ["N", 0.3333, 0.5, 0.1259], ["N", 0.5, 0.8333, 0.1259], ["N", 0.5, 0.3333, 0.1259], ["N", 0.6667, 0.6667, 0.1259], ["N", 0.8333, 1.0, 0.1259], ["N", 0.6667, 0.1667, 0.1259], ["N", 0.8333, 0.5, 0.1259], ["N", 0.0, 0.8333, 0.1259], ["N", 1.0, 0.3333, 0.1259], ["Ga", 0.1667, 0.6667, 0.1681], ["Ga", 0.3333, 1.0, 0.1681], ["Ga", 0.1667, 0.1667, 0.1681], ["Ga", 0.3333, 0.5, 0.1681], ["Ga", 0.5, 0.8333, 0.1681], ["Ga", 0.5, 0.3333, 0.1681], ["Ga", 0.6667, 0.6667, 0.1681], ["Ga", 0.8333, 1.0, 0.1681], ["Ga", 0.6667, 0.1667, 0.1681], ["Ga", 0.8333, 0.5, 0.1681], ["Ga", 0.0, 0.8333, 0.1681], ["Ga", 1.0, 0.3333, 0.1681], ["N", 0.0, 0.5, 0.1819], ["N", 0.1667, 0.8333, 0.1819], ["N", 0.0, 0.0, 0.1819], ["N", 0.1667, 0.3333, 0.1819], ["N", 0.3333, 0.6667, 0.1819], ["N", 0.3333, 0.1667, 0.1819], ["N", 0.5, 0.5, 0.1819], ["N", 0.6667, 0.8333, 0.1819], ["N", 0.5, 0.0, 0.1819], ["N", 0.6667, 0.3333, 0.1819], ["N", 0.8333, 0.6667, 0.1819], ["N", 0.8333, 0.1667, 0.1819], ["Ga", 0.0, 0.5, 0.2241], ["Ga", 0.1667, 0.8333, 0.2241], ["Ga", 0.0, 0.0, 0.2241], ["Ga", 0.1667, 0.3333, 0.2241], ["Ga", 0.3333, 0.6667, 0.2241], ["Ga", 0.3333, 0.1667, 0.2241], ["Ga", 0.5, 0.5, 0.2241], ["Ga", 0.6667, 0.8333, 0.2241], ["Ga", 0.5, 0.0, 0.2241], ["Ga", 0.6667, 0.3333, 0.2241], ["Ga", 0.8333, 0.6667, 0.2241], ["Ga", 0.8333, 0.1667, 0.2241], ["N", 0.1667, 0.6667, 0.2379], ["N", 0.3333, 1.0, 0.2379], ["N", 0.1667, 0.1667, 0.2379], ["N", 0.3333, 0.5, 0.2379], ["N", 0.5, 0.8333, 0.2379], ["N", 0.5, 0.3333, 0.2379], ["N", 0.6667, 0.6667, 0.2379], ["N", 0.8333, 1.0, 0.2379], ["N", 0.6667, 0.1667, 0.2379], ["N", 0.8333, 0.5, 0.2379], ["N", 0.0, 0.8333, 0.2379], ["N", 1.0, 0.3333, 0.2379], ["H", 0.3333, 1.0, 0.2599], ["H", 0.1667, 0.1667, 0.2599], ["H", 0.3333, 0.5, 0.2599], ["H", 0.5, 0.8333, 0.2599], ["H", 0.6667, 0.6667, 0.2599], ["H", 0.6667, 0.1667, 0.2599], ["H", 0.8333, 0.5, 0.2599], ["H", 0.0, 0.8333, 0.2599], ["H", 1.0, 0.3333, 0.2599], ["O", 0.4757, 0.9896, 0.9619], ["O", 0.482, 0.5273, 0.9581], ["O", 0.4086, 0.5813, 0.7988], ["Ta", 0.8924, 0.175, 0.7866], ["Y", 0.8368, 0.331, 0.6735], ["Ta", 0.1797, 0.515, 0.6701], ["O", 0.8076, 0.6718, 0.6435], ["O", 0.6827, 0.6583, 0.786], ["Ta", 0.3548, 0.3596, 0.8719], ["Ta", 0.1875, 0.5533, 0.8894], ["Y", 0.1967, 0.9846, 0.6725], ["O", 0.1198, 0.8136, 0.7401], ["O", 0.2157, 0.6968, 0.9138], ["O", 0.1974, 0.1675, 0.8594], ["O", 0.3072, 0.6486, 0.6458], ["O", 0.3119, 0.1664, 0.9617], ["O", 0.8305, 0.37, 0.9155], ["O", 0.8448, 0.9941, 0.6914], ["O", 0.8161, 0.1131, 0.9274], ["Ta", 0.1841, 0.7177, 0.8385], ["Ta", 0.0914, 0.0011, 0.8401], ["O", 0.8174, 0.9823, 0.7901], ["O", 0.013, 0.4742, 0.6455], ["Ta", 0.7329, 0.9529, 0.8299], ["Ta", 0.2313, 0.4464, 0.8154], ["Ta", 0.6646, 0.9839, 0.6649], ["O", 0.5267, 0.9797, 0.6429], ["O", 0.3658, 0.5493, 0.9023], ["O", 0.2858, 0.8443, 0.8054], ["O", 0.7857, 0.2661, 0.9709], ["O", 0.6667, 0.8101, 0.9582], ["O", 0.8752, 0.4882, 0.8045], ["Ta", 0.5525, 0.5615, 0.8178], ["Ta", 0.8255, 0.8051, 0.9374], ["Ta", 0.4825, 0.661, 0.9338], ["O", 0.3588, 0.9992, 0.7033], ["O", 0.6722, 0.1305, 0.696], ["O", 0.1366, 0.0571, 0.8024], ["Ta", 0.3235, 0.331, 0.6709], ["O", 0.0487, 0.257, 0.9648], ["Ta", 0.7489, 0.6953, 0.8709], ["O", 0.5158, 0.1533, 0.814], ["O", 0.0723, 0.3926, 0.9096], ["O", 0.0094, 0.3015, 0.6934], ["O", 0.3179, 0.0033, 0.915], ["O", 0.1874, 0.8423, 0.6435], ["O", 0.6179, 0.4271, 0.8056], ["O", 0.9601, 0.9545, 0.958], ["O", 0.7039, 0.6953, 0.6934], ["O", 0.9236, 0.1779, 0.7454], ["O", 0.6501, 0.7238, 0.9086], ["Ta", 0.9889, 0.6577, 0.7163], ["O", 0.7548, 0.229, 0.7849], ["O", 0.6387, 0.7482, 0.8376], ["O", 0.8518, 0.1552, 0.8285], ["O", 0.3107, 0.1772, 0.6449], ["O", 0.1805, 0.3599, 0.6448], ["O", 0.4671, 0.28, 0.8802], ["O", 0.537, 0.5312, 0.8613], ["Ta", 0.6573, 0.0165, 0.9054], ["O", 0.1623, 0.5694, 0.8121], ["O", 0.4956, 0.8488, 0.9177], ["O", 0.8334, 0.503, 0.697], ["O", 0.4745, 0.4679, 0.6448], ["O", 0.0299, 0.4954, 0.9617], ["Ta", 0.4502, 0.9916, 0.7923], ["O", 0.8722, 0.5967, 0.7508], ["O", 0.8082, 0.1467, 0.6451], ["O", 0.6953, 0.8489, 0.6448], ["Y", 0.6486, 0.492, 0.6745], ["O", 0.5268, 0.8615, 0.6955], ["O", 0.3662, 0.3757, 0.8264], ["O", 0.1364, 0.8627, 0.849], ["O", 0.3308, 0.044, 0.7675], ["O", 0.9868, 0.8018, 0.6921], ["Ta", 0.3719, 0.192, 0.9245], ["O", 0.1621, 0.17, 0.6912], ["O", 0.7276, 0.3297, 0.8549], ["O", 0.5699, 0.9387, 0.8132], ["O", 0.2139, 0.4326, 0.8567], ["O", 0.3607, 0.6961, 0.9595], ["O", 0.6882, 0.3508, 0.6455], ["O", 0.9967, 0.9659, 0.6455], ["O", 0.9989, 0.8011, 0.7902], ["Ta", 0.703, 0.3217, 0.8159], ["O", 0.5632, 0.3105, 0.931], ["O", 0.5243, 0.9737, 0.7555], ["O", 0.0582, 0.573, 0.8643], ["O", 0.0694, 0.0435, 0.7403], ["Ta", 0.9975, 0.1433, 0.7112], ["O", 0.7366, 0.5391, 0.8901], ["O", 0.8198, 0.6625, 0.9585], ["Ta", 0.9473, 0.3227, 0.9429], ["Ta", 0.6808, 0.3477, 0.8958], ["O", 0.5983, 0.1359, 0.8951], ["O", 0.18, 0.8261, 0.9627], ["Ta", 0.1366, 0.9599, 0.7655], ["O", 0.897, 0.8115, 0.8985], ["O", 0.1132, 0.6027, 0.7001], ["O", 0.2958, 0.47, 0.692], ["O", 0.2773, 0.2818, 0.9098], ["O", 0.3246, 0.7295, 0.8596], ["O", 0.4581, 0.3373, 0.6947], ["O", 0.8013, 0.6478, 0.8359], ["Ta", 0.8371, 0.6279, 0.79], ["Ta", 0.8426, 0.8187, 0.6697], ["O", 0.0915, 0.2992, 0.7939], ["Ta", 0.5104, 0.9955, 0.7159], ["Ta", 0.3241, 0.8616, 0.9384], ["O", 0.707, 0.9724, 0.8708], ["O", 0.899, 0.9261, 0.8452]]}, "structure_after_r2scan": {"lattice_angstrom": [[9.567, 5.524, 0.0], [-9.567, 5.524, 0.0], [0.0, 0.0, 46.353]], "sites_fractional": [["Ga", 0.0028, 0.4992, 0.6056], ["Ga", 0.1681, 0.8314, 0.6057], ["Ga", 0.0032, 0.9975, 0.6063], ["Ga", 0.1665, 0.3341, 0.6049], ["Ga", 0.3321, 0.6657, 0.6055], ["Ga", 0.3339, 0.168, 0.6053], ["Ga", 0.4971, 0.4968, 0.6051], ["Ga", 0.669, 0.8314, 0.6037], ["Ga", 0.5, 0.9989, 0.6037], ["Ga", 0.6686, 0.3342, 0.6068], ["Ga", 0.8353, 0.667, 0.6041], ["Ga", 0.8325, 0.1646, 0.6047], ["N", 0.167, 0.6645, 0.5912], ["N", 0.3357, 0.0022, 0.5915], ["N", 0.1656, 0.1664, 0.5917], ["N", 0.3338, 0.5006, 0.5911], ["N", 0.5007, 0.8303, 0.5915], ["N", 0.5023, 0.3328, 0.5916], ["N", 0.665, 0.6636, 0.5914], ["N", 0.8361, 0.9993, 0.5917], ["N", 0.6673, 0.1675, 0.5915], ["N", 0.8365, 0.5004, 0.592], ["N", 0.0013, 0.8322, 0.591], ["N", 0.9984, 0.3305, 0.5915], ["Ga", 0.1665, 0.6664, 0.5494], ["Ga", 0.3334, 0.0005, 0.5494], ["Ga", 0.1662, 0.1665, 0.5496], ["Ga", 0.3335, 0.5003, 0.5493], ["Ga", 0.4996, 0.8324, 0.5492], ["Ga", 0.5005, 0.333, 0.5496], ["Ga", 0.6661, 0.6658, 0.5491], ["Ga", 0.8346, 0.0005, 0.5494], ["Ga", 0.6669, 0.1675, 0.5494], ["Ga", 0.834, 0.4999, 0.5497], ["Ga", 0.0005, 0.8335, 0.5493], ["Ga", 0.9999, 0.3331, 0.5494], ["N", 0.0, 0.5, 0.5355], ["N", 0.1667, 0.8333, 0.5355], ["N", 0.0, 0.0, 0.5355], ["N", 0.1667, 0.3333, 0.5355], ["N", 0.3333, 0.6667, 0.5355], ["N", 0.3333, 0.1667, 0.5355], ["N", 0.5, 0.5, 0.5355], ["N", 0.6667, 0.8333, 0.5355], ["N", 0.5, 0.0, 0.5355], ["N", 0.6667, 0.3333, 0.5355], ["N", 0.8333, 0.6667, 0.5355], ["N", 0.8333, 0.1667, 0.5355], ["Ga", 0.0, 0.5, 0.4932], ["Ga", 0.1667, 0.8333, 0.4932], ["Ga", 0.0, 0.0, 0.4932], ["Ga", 0.1667, 0.3333, 0.4932], ["Ga", 0.3333, 0.6667, 0.4932], ["Ga", 0.3333, 0.1667, 0.4932], ["Ga", 0.5, 0.5, 0.4932], ["Ga", 0.6667, 0.8333, 0.4932], ["Ga", 0.5, 0.0, 0.4932], ["Ga", 0.6667, 0.3333, 0.4932], ["Ga", 0.8333, 0.6667, 0.4932], ["Ga", 0.8333, 0.1667, 0.4932], ["N", 0.1667, 0.6667, 0.4794], ["N", 0.3333, 1.0, 0.4794], ["N", 0.1667, 0.1667, 0.4794], ["N", 0.3333, 0.5, 0.4794], ["N", 0.5, 0.8333, 0.4794], ["N", 0.5, 0.3333, 0.4794], ["N", 0.6667, 0.6667, 0.4794], ["N", 0.8333, 1.0, 0.4794], ["N", 0.6667, 0.1667, 0.4794], ["N", 0.8333, 0.5, 0.4794], ["N", 0.0, 0.8333, 0.4794], ["N", 1.0, 0.3333, 0.4794], ["Ga", 0.1667, 0.6667, 0.4372], ["Ga", 0.3333, 1.0, 0.4372], ["Ga", 0.1667, 0.1667, 0.4372], ["Ga", 0.3333, 0.5, 0.4372], ["Ga", 0.5, 0.8333, 0.4372], ["Ga", 0.5, 0.3333, 0.4372], ["Ga", 0.6667, 0.6667, 0.4372], ["Ga", 0.8333, 1.0, 0.4372], ["Ga", 0.6667, 0.1667, 0.4372], ["Ga", 0.8333, 0.5, 0.4372], ["Ga", 0.0, 0.8333, 0.4372], ["Ga", 1.0, 0.3333, 0.4372], ["N", 0.0, 0.5, 0.4234], ["N", 0.1667, 0.8333, 0.4234], ["N", 0.0, 0.0, 0.4234], ["N", 0.1667, 0.3333, 0.4234], ["N", 0.3333, 0.6667, 0.4234], ["N", 0.3333, 0.1667, 0.4234], ["N", 0.5, 0.5, 0.4234], ["N", 0.6667, 0.8333, 0.4234], ["N", 0.5, 0.0, 0.4234], ["N", 0.6667, 0.3333, 0.4234], ["N", 0.8333, 0.6667, 0.4234], ["N", 0.8333, 0.1667, 0.4234], ["Ga", 0.0, 0.5, 0.3812], ["Ga", 0.1667, 0.8333, 0.3812], ["Ga", 0.0, 0.0, 0.3812], ["Ga", 0.1667, 0.3333, 0.3812], ["Ga", 0.3333, 0.6667, 0.3812], ["Ga", 0.3333, 0.1667, 0.3812], ["Ga", 0.5, 0.5, 0.3812], ["Ga", 0.6667, 0.8333, 0.3812], ["Ga", 0.5, 0.0, 0.3812], ["Ga", 0.6667, 0.3333, 0.3812], ["Ga", 0.8333, 0.6667, 0.3812], ["Ga", 0.8333, 0.1667, 0.3812], ["N", 0.1667, 0.6667, 0.3674], ["N", 0.3333, 1.0, 0.3674], ["N", 0.1667, 0.1667, 0.3674], ["N", 0.3333, 0.5, 0.3674], ["N", 0.5, 0.8333, 0.3674], ["N", 0.5, 0.3333, 0.3674], ["N", 0.6667, 0.6667, 0.3674], ["N", 0.8333, 1.0, 0.3674], ["N", 0.6667, 0.1667, 0.3674], ["N", 0.8333, 0.5, 0.3674], ["N", 0.0, 0.8333, 0.3674], ["N", 1.0, 0.3333, 0.3674], ["H", 0.3333, 1.0, 0.3454], ["H", 0.1667, 0.1667, 0.3454], ["H", 0.3333, 0.5, 0.3454], ["H", 0.5, 0.8333, 0.3454], ["H", 0.6667, 0.6667, 0.3454], ["H", 0.6667, 0.1667, 0.3454], ["H", 0.8333, 0.5, 0.3454], ["H", 0.0, 0.8333, 0.3454], ["H", 1.0, 0.3333, 0.3454], ["Ga", 0.0059, 0.5037, 0.0007], ["Ga", 0.1656, 0.8354, 0.0018], ["Ga", 0.0, 0.0033, 0.9984], ["Ga", 0.1546, 0.3266, 0.9997], ["Ga", 0.3334, 0.6685, 0.9999], ["Ga", 0.3339, 0.1691, 0.0005], ["Ga", 0.4997, 0.5023, 0.9977], ["Ga", 0.6683, 0.8365, 0.0001], ["Ga", 0.4954, 0.9987, 0.0017], ["Ga", 0.6827, 0.3257, 0.9984], ["Ga", 0.8322, 0.6669, 0.9994], ["Ga", 0.8298, 0.1765, 0.0018], ["N", 0.1703, 0.6707, 0.0146], ["N", 0.3306, 0.003, 0.0149], ["N", 0.1651, 0.166, 0.0137], ["N", 0.3285, 0.4959, 0.0119], ["N", 0.5014, 0.8332, 0.0141], ["N", 0.5102, 0.3374, 0.0104], ["N", 0.6659, 0.6672, 0.0133], ["N", 0.8342, 0.0068, 0.0124], ["N", 0.6575, 0.1592, 0.0167], ["N", 0.8356, 0.5021, 0.0125], ["N", 0.997, 0.8344, 0.0134], ["N", 0.9988, 0.3369, 0.0164], ["Ga", 0.1674, 0.6669, 0.0562], ["Ga", 0.3332, 0.0007, 0.0564], ["Ga", 0.1659, 0.1664, 0.0557], ["Ga", 0.3322, 0.4991, 0.055], ["Ga", 0.5004, 0.8335, 0.056], ["Ga", 0.5024, 0.3344, 0.0545], ["Ga", 0.6664, 0.6665, 0.0555], ["Ga", 0.8337, 0.0013, 0.0553], ["Ga", 0.6653, 0.1659, 0.0574], ["Ga", 0.8335, 0.5001, 0.0554], ["Ga", 0.9994, 0.8337, 0.0557], ["Ga", 0.0003, 0.334, 0.057], ["N", 0.0, 0.5, 0.0698], ["N", 0.1667, 0.8333, 0.0698], ["N", 0.0, 0.0, 0.0698], ["N", 0.1667, 0.3333, 0.0698], ["N", 0.3333, 0.6667, 0.0698], ["N", 0.3333, 0.1667, 0.0698], ["N", 0.5, 0.5, 0.0698], ["N", 0.6667, 0.8333, 0.0698], ["N", 0.5, 0.0, 0.0698], ["N", 0.6667, 0.3333, 0.0698], ["N", 0.8333, 0.6667, 0.0698], ["N", 0.8333, 0.1667, 0.0698], ["Ga", 0.0, 0.5, 0.1121], ["Ga", 0.1667, 0.8333, 0.1121], ["Ga", 0.0, 0.0, 0.1121], ["Ga", 0.1667, 0.3333, 0.1121], ["Ga", 0.3333, 0.6667, 0.1121], ["Ga", 0.3333, 0.1667, 0.1121], ["Ga", 0.5, 0.5, 0.1121], ["Ga", 0.6667, 0.8333, 0.1121], ["Ga", 0.5, 0.0, 0.1121], ["Ga", 0.6667, 0.3333, 0.1121], ["Ga", 0.8333, 0.6667, 0.1121], ["Ga", 0.8333, 0.1667, 0.1121], ["N", 0.1667, 0.6667, 0.1259], ["N", 0.3333, 1.0, 0.1259], ["N", 0.1667, 0.1667, 0.1259], ["N", 0.3333, 0.5, 0.1259], ["N", 0.5, 0.8333, 0.1259], ["N", 0.5, 0.3333, 0.1259], ["N", 0.6667, 0.6667, 0.1259], ["N", 0.8333, 1.0, 0.1259], ["N", 0.6667, 0.1667, 0.1259], ["N", 0.8333, 0.5, 0.1259], ["N", 0.0, 0.8333, 0.1259], ["N", 1.0, 0.3333, 0.1259], ["Ga", 0.1667, 0.6667, 0.1681], ["Ga", 0.3333, 1.0, 0.1681], ["Ga", 0.1667, 0.1667, 0.1681], ["Ga", 0.3333, 0.5, 0.1681], ["Ga", 0.5, 0.8333, 0.1681], ["Ga", 0.5, 0.3333, 0.1681], ["Ga", 0.6667, 0.6667, 0.1681], ["Ga", 0.8333, 1.0, 0.1681], ["Ga", 0.6667, 0.1667, 0.1681], ["Ga", 0.8333, 0.5, 0.1681], ["Ga", 0.0, 0.8333, 0.1681], ["Ga", 1.0, 0.3333, 0.1681], ["N", 0.0, 0.5, 0.1819], ["N", 0.1667, 0.8333, 0.1819], ["N", 0.0, 0.0, 0.1819], ["N", 0.1667, 0.3333, 0.1819], ["N", 0.3333, 0.6667, 0.1819], ["N", 0.3333, 0.1667, 0.1819], ["N", 0.5, 0.5, 0.1819], ["N", 0.6667, 0.8333, 0.1819], ["N", 0.5, 0.0, 0.1819], ["N", 0.6667, 0.3333, 0.1819], ["N", 0.8333, 0.6667, 0.1819], ["N", 0.8333, 0.1667, 0.1819], ["Ga", 0.0, 0.5, 0.2241], ["Ga", 0.1667, 0.8333, 0.2241], ["Ga", 0.0, 0.0, 0.2241], ["Ga", 0.1667, 0.3333, 0.2241], ["Ga", 0.3333, 0.6667, 0.2241], ["Ga", 0.3333, 0.1667, 0.2241], ["Ga", 0.5, 0.5, 0.2241], ["Ga", 0.6667, 0.8333, 0.2241], ["Ga", 0.5, 0.0, 0.2241], ["Ga", 0.6667, 0.3333, 0.2241], ["Ga", 0.8333, 0.6667, 0.2241], ["Ga", 0.8333, 0.1667, 0.2241], ["N", 0.1667, 0.6667, 0.2379], ["N", 0.3333, 1.0, 0.2379], ["N", 0.1667, 0.1667, 0.2379], ["N", 0.3333, 0.5, 0.2379], ["N", 0.5, 0.8333, 0.2379], ["N", 0.5, 0.3333, 0.2379], ["N", 0.6667, 0.6667, 0.2379], ["N", 0.8333, 1.0, 0.2379], ["N", 0.6667, 0.1667, 0.2379], ["N", 0.8333, 0.5, 0.2379], ["N", 0.0, 0.8333, 0.2379], ["N", 1.0, 0.3333, 0.2379], ["H", 0.3333, 1.0, 0.2599], ["H", 0.1667, 0.1667, 0.2599], ["H", 0.3333, 0.5, 0.2599], ["H", 0.5, 0.8333, 0.2599], ["H", 0.6667, 0.6667, 0.2599], ["H", 0.6667, 0.1667, 0.2599], ["H", 0.8333, 0.5, 0.2599], ["H", 0.0, 0.8333, 0.2599], ["H", 1.0, 0.3333, 0.2599], ["O", 0.4762, 0.0029, 0.9627], ["O", 0.4904, 0.5415, 0.9587], ["O", 0.441, 0.5998, 0.7989], ["Ta", 0.9136, 0.2074, 0.7845], ["Y", 0.8403, 0.3341, 0.6738], ["Ta", 0.1833, 0.5158, 0.6692], ["O", 0.8112, 0.6733, 0.6438], ["O", 0.7117, 0.6825, 0.7871], ["Ta", 0.3703, 0.3498, 0.8666], ["Ta", 0.2041, 0.5703, 0.8898], ["Y", 0.2013, 0.9861, 0.6723], ["O", 0.1294, 0.8105, 0.7405], ["O", 0.2174, 0.7092, 0.9141], ["O", 0.2164, 0.1661, 0.8552], ["O", 0.3119, 0.6511, 0.6455], ["O", 0.3149, 0.1848, 0.9614], ["O", 0.8436, 0.3825, 0.9162], ["O", 0.8489, 0.9952, 0.6913], ["O", 0.8292, 0.1215, 0.9272], ["Ta", 0.1969, 0.7347, 0.8388], ["Ta", 0.1001, 0.0046, 0.8347], ["O", 0.8308, 0.014, 0.7911], ["O", 0.0153, 0.4762, 0.6453], ["Ta", 0.7359, 0.9625, 0.8286], ["Ta", 0.2609, 0.4723, 0.8151], ["Ta", 0.6657, 0.9853, 0.6649], ["O", 0.5286, 0.9809, 0.6428], ["O", 0.3784, 0.5844, 0.9048], ["O", 0.2967, 0.8797, 0.8072], ["O", 0.7959, 0.2702, 0.9707], ["O", 0.6785, 0.8265, 0.9595], ["O", 0.9115, 0.5141, 0.8091], ["Ta", 0.5813, 0.5726, 0.8175], ["Ta", 0.8364, 0.8213, 0.938], ["Ta", 0.4938, 0.6819, 0.9358], ["O", 0.3643, 0.0027, 0.7025], ["O", 0.676, 0.1341, 0.6959], ["O", 0.1594, 0.0772, 0.798], ["Ta", 0.3305, 0.3353, 0.6703], ["O", 0.066, 0.2714, 0.9642], ["Ta", 0.7536, 0.7005, 0.8734], ["O", 0.5565, 0.1812, 0.8098], ["O", 0.0863, 0.4068, 0.9093], ["O", 0.013, 0.3018, 0.692], ["O", 0.3249, 0.0207, 0.9152], ["O", 0.1864, 0.8408, 0.6436], ["O", 0.6597, 0.452, 0.8062], ["O", 0.9712, 0.9682, 0.9588], ["O", 0.7075, 0.6983, 0.6938], ["O", 0.9543, 0.1915, 0.7451], ["O", 0.6625, 0.752, 0.9091], ["Ta", 0.996, 0.6598, 0.7163], ["O", 0.8025, 0.2861, 0.7766], ["O", 0.6568, 0.7685, 0.8386], ["O", 0.8239, 0.1948, 0.8242], ["O", 0.3165, 0.1792, 0.6448], ["O", 0.1842, 0.3613, 0.6443], ["O", 0.483, 0.2804, 0.8788], ["O", 0.5484, 0.5391, 0.8607], ["Ta", 0.6716, 0.0257, 0.905], ["O", 0.2027, 0.6024, 0.8111], ["O", 0.5044, 0.8684, 0.9189], ["O", 0.8355, 0.5043, 0.6983], ["O", 0.4809, 0.4727, 0.6448], ["O", 0.0366, 0.5031, 0.9619], ["Ta", 0.4642, 0.0104, 0.7911], ["O", 0.8859, 0.6011, 0.7523], ["O", 0.8105, 0.1494, 0.6453], ["O", 0.6979, 0.8507, 0.645], ["Y", 0.654, 0.4952, 0.675], ["O", 0.5322, 0.8664, 0.6958], ["O", 0.3892, 0.3847, 0.8232], ["O", 0.1298, 0.863, 0.8497], ["O", 0.3495, 0.0572, 0.7638], ["O", 0.9908, 0.8026, 0.6925], ["Ta", 0.3792, 0.2093, 0.9245], ["O", 0.1684, 0.1729, 0.6899], ["O", 0.7424, 0.3499, 0.8566], ["O", 0.5705, 0.9419, 0.8124], ["O", 0.2489, 0.4561, 0.8562], ["O", 0.3674, 0.7117, 0.9604], ["O", 0.691, 0.3528, 0.646], ["O", 0.9999, 0.9683, 0.6457], ["O", 0.0165, 0.8174, 0.792], ["Ta", 0.7507, 0.3313, 0.8168], ["O", 0.5698, 0.3211, 0.9315], ["O", 0.5401, 0.9822, 0.7557], ["O", 0.0749, 0.5794, 0.8626], ["O", 0.0792, 0.0391, 0.7376], ["Ta", 0.0059, 0.1456, 0.7096], ["O", 0.7386, 0.5487, 0.8938], ["O", 0.8255, 0.6756, 0.9587], ["Ta", 0.9608, 0.3327, 0.9426], ["Ta", 0.6924, 0.3567, 0.8966], ["O", 0.6124, 0.1468, 0.8974], ["O", 0.1848, 0.8378, 0.9626], ["Ta", 0.1536, 0.9678, 0.7636], ["O", 0.9055, 0.8259, 0.8986], ["O", 0.1163, 0.6018, 0.6997], ["O", 0.2988, 0.4709, 0.6915], ["O", 0.2963, 0.304, 0.9057], ["O", 0.3378, 0.7571, 0.8612], ["O", 0.4627, 0.3421, 0.6948], ["O", 0.8168, 0.6696, 0.8385], ["Ta", 0.8568, 0.637, 0.7908], ["Ta", 0.846, 0.8202, 0.67], ["O", 0.1052, 0.3224, 0.7966], ["Ta", 0.5149, 0.0004, 0.7162], ["Ta", 0.3296, 0.8769, 0.938], ["O", 0.7255, 0.0026, 0.8685], ["O", 0.9234, 0.9745, 0.8408]]}, "definitions": "The barrier for holes is the channel's valence edge less the insulator's, and that for electrons is the insulator's conduction edge less the channel's. By our own rule, the glass's valence edge passes over one filled level for every 20 anions, which in oxides usually puts it 0.2 to 0.7 eV under the highest, and with nitrogen can put it further. Its conduction edge passes over up to as many empty levels that are spread over fewer than ten atoms.", "run_times": ["r²SCAN and HSE06 on the channel's crystal (4 atoms): 11 s on 16 vCPUs (Intel Xeon).", "melt, quench and vibrations of the glass with PET-MAD, 6 runs (102 atoms): 2,096 to 2,597 s each on 4 vCPUs (AMD EPYC).", "r²SCAN relaxation of the glass in the DFT code, 6 runs (102 atoms): 348 to 755 s each on 16 vCPUs (AMD EPYC).", "levels of the glass in the DFT code, once with HSE06 and twice with dielectric-dependent PBE0, 6 runs (102 atoms): 241 to 563 s each on 16 vCPUs (AMD EPYC).", "melt and quench of the insulator on the channel with PET-MAD, 10 runs (279 atoms): 862 to 1,894 s each on 16 vCPUs (AMD EPYC, Intel Xeon).", "r²SCAN relaxation of the stack in the DFT code, 10 runs (369 atoms): 432 to 1,360 s each on 16 vCPUs (AMD EPYC, Intel Xeon)."]}